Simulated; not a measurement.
{"formula": "InAs", "space_group": "F-43m", "property": "point defect", "of": {"defect": "Cr on In's site"}, "method": {"name": "r²SCAN+rVV10 supercell at one k-point, searched from several starting structures in PBEsol, corrected for its size, and set against HSE06's band edges, with the energies of the states that are stable or nearly so from a larger supercell of 128 atoms", "program": "VASP 6.6.1, with our DFT code for the band edges and the permittivity, and pydefect 0.10.1 for the correction", "known_error": "Twenty-nine levels of Ti to Cu, nearly all in tetrahedral semiconductors, were 0.2 eV from measured ones on average, but both in gaps of over 3.5 eV were 0.8 too high; formation energies were 0.5 eV off for Schottky and Frenkel pairs, nearly all in halides, and a like calculation of neutral oxygen vacancies was 0.8 eV off; those tests had no larger supercell. This method failed a later check on impurities in Ge, which was that check's only host with a gap under 1 eV. It missed 7 of 21 measured levels, and we allowed at most a fifth. With each missed one put at a band edge, it was off by 24% of the gap on average, and a guess of mid-gap by 23%. That leaves out 9 more, which it hadn't settled or hadn't been run for. This method failed a later check on 3d metals on a host atom's site, though it would have passed without the cases in Ge. It missed 8 of 35 measured levels, and we allowed at most a fifth. With each missed one put at a band edge, it was off by 19% of the gap on average, and a guess of mid-gap by 23%. That leaves out 10 more, which it hadn't been run for. Of the 19 in hosts other than Ge it missed 1, and was off by 10%, against that guess's 24%."}, "notes": ["Charges from +3 to −3 were calculated, in a supercell of 54 atoms whose images lie 12.9 Å apart. There, at one mean-value k-point, away from Γ, VASP relaxed 37 defect structures with PBEsol, and then, with r²SCAN+rVV10, the best at each charge that the defect held. A relaxation stops, often at its first step in the second functional, once it is predicted to gain under 4 meV more in the first or 8 meV in the second, and that gain is counted. One that runs out of steps may have up to 50 meV left. The size correction (after Kumagai and Oba) uses a static permittivity of 14.9, from our DFT code's perturbation theory with r²SCAN. That functional gives this crystal a direct gap of only 0.15 eV, so the permittivity is a rough one, from a coarse k-mesh that avoids the points of high symmetry.", "Only the nearest neighbours are listed, so longer bonds may be left out."], "caution": "Some of these results are doubtful; see the notes after them.", "values": {"host_band_gap_eV": 0.43, "stable_charges": [1, 0], "transition_levels": [{"charges": "+1/0", "above_valence_band_eV": 0.15, "below_conduction_band_eV": 0.27}], "formation_energy_with_fermi_level_at_valence_band_top_eV": {"+1": 1.23, "0": 1.38, "-1": 2.08}, "formation_energy_with_fermi_level_in_mid_gap_eV": 1.38, "growth_for_these_energies": {"favours_the_defect": "most", "chemical_potentials_from_elements_at_0_K_eV": {"Cr": -0.1, "In": 0.0}, "in_equilibrium_with": ["solid CrAs from the Materials Project"]}, "unpaired_electrons": {"+1": 2, "0": 3}, "capture_of_a_carrier": {"charge_before": 1, "captures": "electron", "zero_phonon_line_eV": 0.27, "relaxation_energy_eV": 0.17, "mean_phonon_energy_meV": 19, "huang_rhys_factor": 8.9, "classical_barrier_to_nonradiative_capture_eV": 0.02, "emission_peak_if_radiative_eV": null, "emission_width_at_300_K_eV": null}}, "measured": ["Measured on InAs (F-43m): defect level below the conduction band 160 meV, or 0.16 eV (for Cr, donor).", "Measured on InAs (F-43m): defect level below the conduction band 160 meV (for Cr, donor)."], "structure": {"cell": {"a": 6.082}, "sites": [["In", "4a", 0, 0, 0], ["As", "4c", 0.25, 0.25, 0.25]], "relaxed_in": "r²SCAN+rVV10", "starting_structure": "a measured one from the Crystallography Open Database"}, "ground_state": {"method": "r²SCAN+rVV10", "program": "our DFT code", "energy_above_hull_meV_per_atom": 0, "magnetic_order": "none"}, "notes_on_the_results": {"notes": ["Aligned by the mean electrostatic potential, HSE06's valence-band top lies 0.14 eV below r²SCAN+rVV10's, and its conduction-band bottom 0.16 eV above r²SCAN+rVV10's, whose gap is 0.13 eV with the supercell's settings. Unless it is said below, a deep level stays put while those edges move, so its depth changes by that edge's shift.", "With r²SCAN+rVV10, VASP also relaxed the states that are stable or nearly so in a larger supercell, of 128 atoms whose images lie 17.2 Å apart, and corrected them likewise. That changed their energies by −0.07 eV at +1, +0.05 eV at 0 and +0.07 eV at −1. The results include those changes, while the structures, the relaxation that follows a capture and any other state's energy are the first cell's. Counting from the valence-band top, the first cell alone gave (+1/0) at 0.04 eV. A still larger cell might move (+1/0) by up to as much again, either way.", "No negative state was found to be stable in the gap (though the crossing (0/−1) lies only 0.27 eV inside the conduction band).", "At a charge of +1, with two unpaired electrons and 79% of the atoms' spin on one Cr, it has 4 As at 2.45 Å, where In had 4 As at 2.63 Å. At a charge of 0, with three unpaired electrons and 85% of the atoms' spin on one Cr, it has 4 As at 2.47 Å, where In had 4 As at 2.63 Å.", "At a charge of +1 the defect can capture an electron from the conduction-band bottom, which frees 0.27 eV. The atoms then move, by 2.7 amu^½ Å in mass-weighted distance, and give 0.17 eV to phonons, so the emission peaks at 0.10 eV. Of that relaxation, 0.02 eV is the correction for the cell's size, mostly for the ions' polarisation beyond it. The motion and its forces are only those within the cell. By the forces that set off that motion, the phonons' mean energy is 19 meV, and so the Huang–Rhys factor is 8.9. That makes the band 0.13 eV wide at half its height in the cold, and 0.22 eV at 300 K. The two states' parabolas cross 0.02 eV up, which is the classical barrier to capture without light. Any error in HSE06's gap passes into these energies. Stiff modes rule the phonons' mean energy, so the Huang–Rhys factor is a lower bound. This isn't the light of a transition within Cr's own d or f shells, which wasn't calculated. By these energies so much of what the capture frees goes to phonons that it would hardly give light, so its peak and width are only for information. In our tests in GaN, this method's emission peaks were 0.15 to 0.9 eV too low.", "At a charge of +1 at least one starting structure didn't settle, or rearranged the whole cell, and is left out. Where Cr has a partly filled d or f shell, its levels are less sure, since r²SCAN misplaces such a shell.", "These numbers aren't settled, and are only for information. With the Fermi level at the valence-band top, the formation energy came out at 7.36 eV at a charge of −3.", "With the Fermi level at the valence-band top, the formation energy is 3.37 eV at a charge of +3 and 3.43 eV at −2. By these runs those charges are never stable, and in a larger cell the defect may not keep them.", "The functionals r²SCAN+rVV10, HSE06 and DD-RSH-CAM disagree on whether this defect can turn positive (a donor level) or negative (an acceptor level): in r²SCAN+rVV10 and HSE06 it is stable at a charge of +1 and 0; in DD-RSH-CAM at 0 and −1. A level counts here however deep it is, and needn't dope the crystal. The one level that can be compared is (+1/0): r²SCAN+rVV10 and HSE06 put it 35% and 7% of the way up their gaps, and differ by 28% of the gap. Levels that aren't settled in DD-RSH-CAM are left out of this comparison, and the functionals may differ more on those. These results aren't independent: each hybrid starts from r²SCAN+rVV10's structures and spins and tries no other charge, and r²SCAN+rVV10 takes HSE06's band edges.", "Across a series of dopants on In's site in this crystal, r²SCAN+rVV10 and HSE06 only partly agree on the trend of the levels that both give as values. Among 14 dopants, 27 pairs of those levels have the same charges and lie at least 5% of the gap apart in some functional, and both put 20 of these pairs in the same order. That leaves out any level that one of them doesn't settle, on which they may agree less. On whether a dopant can turn positive, negative, both or neither anywhere in the gap, they agree for 20 of the 21 whose stable charges both give. DD-RSH-CAM has too few of those levels to be compared.", "The remaining notes are on the crystal's structure and ground state.", "In r²SCAN+rVV10, a gap as narrow as this crystal's is often half the real one, or less."]}, "run_times": {"this_property": ["Our DFT code, r²SCAN single point, 2 runs (2 atoms): 2 s (6×6×6 k-mesh) and 6 s (9×9×9 k-mesh) on 4 vCPUs (AMD EPYC 9R45).", "Our DFT code, r²SCAN single point with band energies, 4 runs (2 atoms, 7×7×7 k-mesh): from 3 s (bands at 2 k-points) to 5 s (bands at 4 k-points) on 4 vCPUs, summing to 16 s.", "Our DFT code, HSE06 single point with band energies, 2 runs (2 atoms, 7×7×7 k-mesh): 5 s (bands at 1 k-point) and 17 s (bands at 2 k-points) on 16 vCPUs (AMD EPYC).", "Our DFT code, r²SCAN DFPT permittivity and Born charges with their ground state (2 atoms, 5×5×5 k-mesh): 16 s on 4 vCPUs (Intel Xeon Platinum 8488C).", "Our DFT code, r²SCAN DFPT Γ-point phonons with their ground state (2 atoms, 5×5×5 k-mesh): 31 s on 4 vCPUs (Intel Xeon Platinum 8259CL).", "pydefect, finite-size charge corrections, 43 runs: 2 to 4 s each on 4 vCPUs, summing to 1.7 min.", "Its runs, timed or not, include those on the perfect crystal, and any on an element, but not those behind its hull of competing phases."]}}